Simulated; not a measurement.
{"formula": "SrS", "space_group": "Fm-3m", "property": "the optical frequencies, with the atoms that move in each", "method": {"name": "lattice dynamics at Γ, starting from the crystal as relaxed in RPBE", "program": "our DFT code", "run_in": "RPBE", "as_run": ["Our DFT code calculated the vibrations at Γ by perturbation theory in RPBE, for the relaxed crystal."], "in_general": "The harmonic frequencies at the zone centre of the primitive cell are calculated in the ground state's own method and magnetic order, for a metal or an insulator. They leave out the longitudinal shift, anharmonicity and the rest of the zone, so they can't show that a crystal is stable. Against 15 or more crystals' measurements, r²SCAN's and HSE06's highest frequency was typically 2 or 3% off, more if soft. Our DFT code gives the force constants, or VASP the forces on displaced atoms, from which our own scripts take them. The scripts impose the crystal's symmetry and the acoustic sum rule, and find the modes."}, "notes": ["Our DFT code calculated the vibrations at Γ by perturbation theory in RPBE, for the relaxed crystal."], "values": {"lowest_optical_vibration_at_Γ_in_cm⁻¹": 160, "highest_vibration_at_Γ_without_the_longitudinal_shift_in_cm⁻¹": 160}, "structure": {"cell": {"a": 6.136}, "sites": [["Sr", "4a", 0, 0, 0], ["S", "4b", 0.5, 0.5, 0.5]], "relaxed_in": "RPBE", "starting_structure": "a measured one from the Crystallography Open Database"}, "notes_on_the_results": {"notes": ["Optical vibrations at Γ in cm⁻¹: 160 (×3). Its kinetic energy is 73% S and 27% Sr. In a polar crystal these are the transverse frequencies.", "Each element's frequency in cm⁻¹, if one of its atoms moved in every primitive cell, all in step, with the other atoms held, as a root mean square over sites and directions: Sr 83 and S 136. The root mean square of all the frequencies at Γ, with the three acoustic ones as zero, is 113 cm⁻¹."]}, "run_times": {"this_calculation": ["Our DFT code, RPBE DFPT Γ-point phonons with their ground state (2 atoms, 6×6×6 k-mesh): 5 s on 4 vCPUs (Intel Xeon)."]}}